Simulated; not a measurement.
{"formula": "Pd7Cu4Ga", "space_group": "P-3m1", "property": "electric field gradients and quadrupole couplings", "method": {"name": "r²SCAN", "program": "our DFT code", "known_error": "In our tests on 74 crystals, 83 quadrupole couplings of various elements lay typically 10% from the measured ones, and within 25% four times in five, though small ones can be far off."}, "notes": ["The gradients are for atoms at rest. Vzz is the tensor's principal value of largest size. A coupling is the size of eQVzz/h, for the isotope's tabulated quadrupole moment Q (Stone, IAEA, INDC(NDS)-0833, 2021). A site's number counts its element's sites in the structure's order."], "caution": "Some of these results are doubtful; see the notes after them.", "structure": {"cell": {"a": 4.269, "c": 10.434}, "sites": [["Pd", "1a", 0, 0, 0], ["Pd", "2c", 0, 0, 0.264], ["Pd", "2d", "1/3", "2/3", 0.1543], ["Pd", "2d", "1/3", "2/3", 0.4225], ["Cu", "2d", "1/3", "2/3", 0.6758], ["Cu", "2d", "1/3", "2/3", 0.9106], ["Ga", "1b", 0, 0, 0.5]], "relaxed_in": "r²SCAN", "starting_structure": "a calculated one from the Alexandria database"}, "values": {"sites": {"Pd1": {"Vzz_1e21_V_per_m2": -0.29, "asymmetry": 0.0, "isotope": "105Pd", "quadrupole_coupling_size_MHz": 4.63, "highest_NQR_line_MHz": 1.39}, "Pd2": {"Vzz_1e21_V_per_m2": 3.07, "asymmetry": 0.0, "isotope": "105Pd", "quadrupole_coupling_size_MHz": 48.9, "highest_NQR_line_MHz": 14.7}, "Pd3": {"Vzz_1e21_V_per_m2": 0.34, "asymmetry": 0.0, "isotope": "105Pd", "quadrupole_coupling_size_MHz": 5.44, "highest_NQR_line_MHz": 1.63}, "Pd4": {"Vzz_1e21_V_per_m2": -2.05, "asymmetry": 0.0, "isotope": "105Pd", "quadrupole_coupling_size_MHz": 32.8, "highest_NQR_line_MHz": 9.83}, "Cu1": {"Vzz_1e21_V_per_m2": 1.19, "asymmetry": 0.0, "Vzz_axis": "along c (along its bonds to Cu and Pd)", "isotope": "63Cu", "quadrupole_coupling_size_MHz": 6.32, "highest_NQR_line_MHz": 3.16}, "Cu2": {"Vzz_1e21_V_per_m2": 0.92, "asymmetry": 0.0, "Vzz_axis": "along c (along its bonds to Cu and Pd)", "isotope": "63Cu", "quadrupole_coupling_size_MHz": 4.92, "highest_NQR_line_MHz": 2.46}, "Ga": {"Vzz_1e21_V_per_m2": -3.09, "asymmetry": 0.0, "isotope": "69Ga", "quadrupole_coupling_size_MHz": 12.8, "highest_NQR_line_MHz": 6.39}}}, "ground_state": {"method": "r²SCAN", "program": "our DFT code", "energy_above_hull_meV_per_atom": 41, "magnetic_order": "none"}, "notes_on_the_results": {"notes": ["By Löwdin's projections, Cu1's d orbitals hold 9.78 electrons, and dxy + dx²−y² − (dxz + dyz)/2 − dz² is 0.00, with z along the axis of Vzz; Cu2's d orbitals hold 9.77 electrons, and dxy + dx²−y² − (dxz + dyz)/2 − dz² is +0.01, with z along the axis of Vzz. These counts move charge from anions to cations, so they compare only between sites with like neighbours, and to about 0.03 electron. A positive imbalance makes Vzz more positive, but uneven p orbitals, which aren't counted, often outweigh it.", "The gradient at Pd1, Pd2, Pd3 and Pd4 is what is left of large parts that cancel. In our repeats of gradients over 0.3 × 10²¹ V/m² that passed our other checks, our DFT code's and VASP's sizes differed by over a quarter at 3 of 36 sites of Pd and 12 of 55 of Pt.", "At Pd1, Pd2, Pd3, Pd4 and Ga, a coarser mesh of k-points may change the gradient by up to a quarter, or by 0.04 × 10²¹ V/m² where it is small."]}, "run_times": {"this_property": ["Our DFT code, r²SCAN single point with electric field gradients (12 atoms, 1,125 k-points): 12 s on 16 vCPUs (AMD EPYC).", "Our DFT code, r²SCAN single point with electric field gradients (12 atoms, 576 k-points): 30 s on 4 vCPUs (Intel Xeon).", "Our DFT code, r²SCAN single point (12 atoms, 576 k-points): 85 s on 4 vCPUs (Intel Xeon).", "Together these used 11 vCPU-minutes."]}}